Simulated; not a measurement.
{"title": "The resistivity that dilute Ti adds to Al", "method": "Plane-wave PAW DFT in our DFT code, at 570 eV with a Fermi–Dirac smearing of 0.1 eV. In a small cell of 64 sites, r²SCAN relaxed each defect from one or more shaken starts with no symmetry, and the lowest end was searched for lower electronic and magnetic states in each functional but LAK, which is run without spin, and only where r²SCAN finds no moment. A moment that gains under 0.01 eV is dropped. That form, and up to two within 0.2 eV of it, were then relaxed with their symmetry held in a large cell of 216 sites at the crystal's own lattice, which chose between them. The resistivity is that of a lone defect in the infinite metal, to all orders in the large cell's self-consistent potential (on 4×4×4 k-points), and is averaged over its equivalent sites and orientations. One at.% is one defect for each 100 of the crystal's atoms. PBEsol, RPBE and LAK take the same structure, scaled to their own volume of the crystal. It's the cold, dilute limit, with no phonons, clusters or Kondo effect, and with no spin–orbit coupling unless that is named.", "our tests": "In our r²SCAN tests on about ten symmetric defects in six good metals, a denser mesh or a smearing of 0.04 eV changed the resistivity by at most 2%, and a cell of half the size by at most 4% (or 5% for one very weak scatterer). On 28 impurities' places, about twice as many fresh starts of the same kinds found nothing lower by more than about 0.01 eV, but other kinds of start often did. The functionals' spread is no bound on the error. Where H, B, C, N, O, F, P, S, Cl or Ar stands for a host atom, it was also searched from farther off that site. That found a lower form or pair at about one site in five, as their records say. Other guests had that search only in a few roomy hosts. About 600 of the searched sites also had a wider search in VASP, which led to a still lower form or pair at about 4% of them, so some of the rest probably have one too.", "lab check": "This method passed its lab check on elemental metals. The main method differed from the measured residual resistivities of 67 solutes and vacancies, in 12 elemental metals, by 30% on average, where our limit for passing is 35%. The 6 vacancies were off by a factor of 1.6 on average (5 too high), and the 12 solutes in cobalt by a factor of 1.6 on average (11 too low). The worst was a magnetic solute, too low by a factor of 4.9 in r²SCAN, but within a quarter in three other functionals. The main method differed from 6 less certain values, among them Ru's only two, by a factor of 2.3 on average. We found no measurement for Rh, Ir or a compound.", "host": {"formula": "Al", "structure": "fcc", "space group": "Fm-3m (225)", "a, b and c in r²SCAN, Å": [3.995, 3.995, 3.995]}, "defects": [{"defect": "Ti on the Al site", "the added resistivity in the dilute limit, in µΩ·cm per at.%, as a mean over directions": {"r²SCAN": 6.17, "PBEsol": 5.62, "RPBE": 5.48, "LAK": 6.36}, "the methods' range, as % of their mean": 15, "that resistivity from the small cell, in r²SCAN": {"relaxed": 6.1, "with the host's atoms left on their sites": 6.07}, "the relaxed defect, in r²SCAN": {"nearest atoms' distances from it, Å (and those of their sites in the perfect crystal)": ["12 Al at 2.81 (2.83)"], "largest move of a host atom, Å": 0.02, "swelling of the crystal at a fixed number of sites, Å³, from the stress": 1.2}, "search": {"starts": 1}}], "series": ["The resistivity of Ti in place of an atom in conductors for wiring", "The resistivity of foreign atoms on the Al site of Al"], "structures, in r²SCAN": {"crystal": {"primitive vectors, Å": [[0.0, 1.9977, 1.9977], [1.9977, 0.0, 1.9977], [1.9977, 1.9977, 0.0]], "atoms, Å": ["Al 0 0 0"], "supercell, in primitive vectors": [[6, 0, 0], [0, 6, 0], [0, 0, 6]]}, "Ti on the Al site": {"place in the crystal, Å": [0.0, 0.0, 0.0], "nearest atoms, from there": ["Ti 0 0 0", "Al 1.985 1.985 0", "Al -1.985 -1.985 0", "Al 1.985 0 1.985", "Al 0 -1.985 1.985", "Al -1.985 0 -1.985", "Al 0 1.985 -1.985", "Al 0 1.985 1.985", "Al -1.985 0 1.985", "Al -1.985 1.985 0", "Al 0 -1.985 -1.985", "Al 1.985 0 -1.985", "Al 1.985 -1.985 0", "Al 0 0 4.019", "Al 0 4.019 0", "Al -4.019 0 0", "Al 4.019 0 0", "Al 0 -4.019 0", "Al 0 0 -4.019"]}}, "run_times": ["r²SCAN relaxation of the perfect crystal in our DFT code (1 atoms): 3 s on 8 vCPUs (AMD EPYC).", "r²SCAN relaxations from several starts, without symmetry, in our DFT code (64 atoms): 88 s on 16 vCPUs (AMD EPYC).", "r²SCAN search for lower electronic states in our DFT code (64 atoms): 49 s on 16 vCPUs (AMD EPYC).", "PBEsol stresses of the perfect crystal, for its volume, in our DFT code (1 atoms): 5 s on 8 vCPUs (AMD EPYC).", "PBEsol search for lower electronic states in our DFT code (64 atoms): 28 s on 16 vCPUs (AMD EPYC).", "RPBE stresses of the perfect crystal, for its volume, in our DFT code (1 atoms): 6 s on 8 vCPUs (AMD EPYC).", "RPBE search for lower electronic states in our DFT code (64 atoms): 37 s on 16 vCPUs (AMD EPYC).", "r²SCAN relaxation in our DFT code (216 atoms): 35 s on 16 vCPUs (AMD EPYC).", "r²SCAN residual resistivity in our DFT code, 3 runs (64 to 216 atoms): 22 to 137 s each on 16 vCPUs (AMD EPYC).", "PBEsol residual resistivity in our DFT code (216 atoms): 158 s on 16 vCPUs (AMD EPYC).", "RPBE residual resistivity in our DFT code (216 atoms): 113 s on 16 vCPUs (AMD EPYC).", "LAK stresses of the perfect crystal, for its volume, in our DFT code (1 atoms): 6 s on 8 vCPUs (AMD EPYC).", "LAK residual resistivity in our DFT code (216 atoms): 125 s on 16 vCPUs (AMD EPYC).", "r²SCAN single point on the perfect supercell in our DFT code, 2 runs (64 to 216 atoms): 6 to 13 s each on 16 vCPUs (AMD EPYC).", "PBEsol single point on the perfect supercell in our DFT code (216 atoms): 13 s on 16 vCPUs (AMD EPYC).", "RPBE single point on the perfect supercell in our DFT code (216 atoms): 14 s on 16 vCPUs (AMD EPYC).", "r²SCAN stresses of the perfect crystal, for its volume, in our DFT code (1 atoms): 4 s on 8 vCPUs (AMD EPYC)."]}